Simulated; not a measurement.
{"film": "amorphous In–Sc oxide (In:Sc = 5:1)", "defect": "an oxygen vacancy", "series": "Oxygen vacancies in amorphous In–Sc oxide (In:Sc = 5:1), from site to site", "method": "Plane-wave PAW DFT in our DFT code, at the one k-point (¼, ¼, ¼) and at the film's own fixed lattice. r²SCAN found the structures, with the middle of a smooth cutoff at 330 eV in the searches and then at 540 eV. HSE06, DD-PBE0 and HISS are single points at those structures, at 510 eV. DD-PBE0 has 1/ε∞ = 0.246 of exact exchange, by the film's calculated ε∞, and HISS is a double range-separated hybrid. An even number of electrons was relaxed without spin, and then tested for a lower magnetic state in r²SCAN, but in the hybrids only at saddles with a narrow gap. \"HSE06, relaxed\" is no single point, but has each structure converged again in HSE06. At each charge DFT relaxed starting structures about the site, and for a full shell that stayed there a learned potential proposed more. The lowest form at the site was taken, which needn't be the lowest in the cell. Where hops were searched, it then settled, step by step, into any lower minimum that it reaches with its electrons kept, either over less than 0.2 eV or, if that minimum is no hop away, by a way no higher than its lowest hop. Values are for the settled form unless they say otherwise. A vacancy lies at that O site of the perfect film which is left over when all O are matched to those by the least movement, so it can move while trapped electrons stay on some of the same metals. An ionised one often settles at another site, and its main level then includes that move. Annealing, which wasn't done, would let an ionised one find lower sites and the glass close up further about it, and so raise its levels. Where no other start held two electrons, some moved metals or an O by 1 to 3 Å to make room for them, and how fast such a form arises is unknown. A formation energy has the Fermi level at the conduction edge, counts O from ½O₂ and H from ½H₂ at rest, and has Kumagai and Oba's correction for a charge's images. A level (q/q′) is the Fermi level at which those charges tie. Levels are counted from the same method's conduction edge in the perfect cell, with its atoms at rest, so a negative one is in the gap and a positive one in the band. That edge is at Γ, from a 2×2×2 mesh. Electrons that spread over more than a quarter of the atoms are the band's, and give no value. Atoms' shares and charges, lengths and harmonic wavenumbers are r²SCAN's. A free energy adds the ideal gas and three modes for each atom that comes or goes, and no other change in the film's vibrations or edges. To see whether the glass itself had relaxed, each full shell's form was undone, with any missing O put back in the best of up to 25 holes. A form one hop away wasn't, and may include such a gain. It's the end of one of the lowest few hops, and others may end lower. A metal counts as bonded to O and to H within 2.65 and 2.45 Å for In and 2.7 and 2.5 Å for Sc. A bond to O is broken or made if it passes that by 0.15 Å on both sides. Coordinates are in Å from the O, the vacant site, the H or the middle of two H.", "film's_making": "The film is modelled by 6 cubic and periodic cells of 150 atoms, with no surface and no hydrogen of their own. They're fully oxidised (In at +3, Sc at +3), so no cation dopes them, and they have no carriers. A learned potential cooled each from a melt, at 30 K/ps from 1,900 to 700 K, at no pressure. Its cations began mixed at random, and cells so small can't show whether they would separate. 2 more of this film's cells were dropped for beginning to crystallise. r²SCAN relaxed the cells to zero pressure, though a cube keeps a shear stress, mostly of 1 to 2 GPa, and aged them: it put a vacancy (neutral, and +2) or a proton at each O, or a hydride beside each metal atom, relaxed, undid that and relaxed again, and kept forms that were over 0.04 eV lower with no O–O or metal–metal bond. A wider search can still find lower ones. A sputtered or ALD film isn't made so, and its structure may differ.", "known_errors": "A random sample of defects was repeated, across some tens of amorphous oxides of In or Sn with various other cations. At the same structures, 34 r²SCAN levels differed in VASP by 0.03 eV, and 70 formation energies by 0.05 (root mean squares; 2 and 4% of the gap). From each method's conduction edge, 136 levels lay on average 0.53 eV higher in r²SCAN than in the RPA with G₀W₀'s edge, and 0.38 higher in HSE06 (20 and 14% of G₀W₀'s gap). DD-PBE0's and HISS's differed from the RPA's by 2 and 4% of it (root mean squares), though their gaps are 19 and 23% wider. None of those was a one-electron level, or that of a hydroxyl's own search. The following tests are of the same methods in amorphous In–Ga–Zn oxides, and not in this film. At 34 sites r²SCAN's search was repeated with twice the effort and another seed. Of their 60 forms, 49 kept their energy within 0.05 eV. Seven came out lower, by up to 0.4 eV (about 30% of r²SCAN's gap), and four higher, by up to 0.75. Forms in five compositions were relaxed again in cells eight times as large, in r²SCAN at the lower cutoff and with no new search. Some bare vacancies then gave their electrons to the band, and fell by 0.4 to 1.5 eV (30% of r²SCAN's gap or more), so the small cell can hold forms that a film wouldn't. They were all three neutral ones whose filled level lay within 0.3 eV of the conduction edge, three of 13 from there to 0.7, and seven of nine at +1 within 0.6, but none of 13 deeper forms. With electrons kept at the defect, 39 levels moved by 0.05 eV (root mean square; 4% of that gap), and 81 formation energies by 0.06, but 20 others, in which more than five atoms move over 0.5 Å, by 0.18 (15%). Where the ionised vacancy barely stays at its site, how far it settles depends on the search. ", "lab_check": "Nothing that this method gives for defects in this film has been checked against measurements. Against six measured amorphous oxides with Sn or Mg, HSE06's gaps were on average 31% too narrow, and HISS's and DD-PBE0's 12 and 15% off (root mean squares). What follows is of the same method in oxides of In, Ga and Zn alone. We found no measured thermodynamic level or formation energy of this defect in an amorphous film, so those and their trends with composition are unchecked. In crystalline ZnO, each method makes the vacancy deep, with no stable +1 charge, as is observed. Its filled level's depth there was 32% (1.0 eV) less than its absorption peak's energy in HSE06, which misses our bar of 0.8 eV, and 9 to 11% less in DD-PBE0 and HISS. With no bar set, 53 neutral vacancies' filled levels in amorphous InGaZnO₄ were compared with the mean optical depths of states in two sorts of transistor, which were put down to vacancies only by comparison with DFT. On average HSE06's were 17 and 31% too shallow, DD-PBE0's 36 and 13% too deep, and HISS's within 15%. HSE06's gap of amorphous InGaZnO₄ is 21% under measured ones, and DD-PBE0's and HISS's are 8 to 9% over.", "cell": {"atoms": "In50 Sc10 O90", "side_Å": 12.54, "film's_density_g/cm³": 6.45}, "site": "cell 3, site 87 (In4), an O that was chosen at random, apart from its cell's others", "that_O_in_the_perfect_film": {"its_metals_(and_how_many_O_each_has)": "In at 2.11 Å (5 O), In at 2.17 Å (6 O), In at 2.19 Å (6 O), In at 2.21 Å (6 O)", "Bader_charge_e": -1.3, "electron's_potential_energy_over_the_mean_at_O_eV": -0.11, "atoms_within_3.5_Å_xyz": "O 0.00 0.00 0.00; In 1.58 1.39 -0.10; In -1.57 0.54 1.40; In 1.16 -1.70 -0.76; In -1.22 1.00 -1.55; O -1.31 2.43 0.07; O 2.69 -0.26 -0.59; O -2.76 -0.02 -0.30; O 0.74 1.38 -2.32; O -0.81 -2.54 -1.46; O 0.64 -2.85 0.97; O -0.32 0.19 3.06; O -2.00 -1.73 1.90; In -2.55 -2.19 -0.16; O 2.35 1.54 1.88"}, "cell's_gap_eV": {"r²SCAN": 1.25, "HSE06": 2.21, "DD-PBE0": 2.87, "HISS": 3.13, "HSE06, relaxed": 2.26}, "calculated_static_permittivity_in_the_correction": 18.0, "charges": [{"charge": "+2", "starting_structures": "27, of which 3 went to another place or bonding", "film's_change": {"furthest_move": "O by 1.09 Å", "move_over_0.5_Å": "1 O and 1 In", "bonds_broken": "1 In–O", "bonds_made": "2 In–O"}, "atoms_within_3.5_Å_xyz": "O -0.55 1.71 0.28; In 1.53 1.51 -0.03; In -1.70 0.44 1.51; In -1.28 1.11 -1.60; In 1.27 -1.85 -0.87; O 2.48 -0.26 -0.38; O -2.64 -0.04 -0.33; O 0.74 1.28 -2.24; O -0.78 -2.39 -1.47; O 0.60 -2.78 0.93; O -0.35 0.12 3.07; O -2.00 -1.76 1.89; O 2.32 1.57 1.93; In -2.56 -2.23 -0.17", "formation_energy_eV": {"r²SCAN": 2.58, "HSE06": 2.52, "DD-PBE0": 3.14, "HISS": 3.43, "HSE06, relaxed": 2.58}, "of_which_the_images'_correction_in_r²SCAN_eV": 0.29}, {"charge": "+1", "starting_structures": "3, of which 3 gave electrons to the conduction band", "no_form": "r²SCAN found none here, and the hybrids weren't tried."}, {"charge": "0", "starting_structures": "35, of which 14 gave electrons to the conduction band", "trapped_electrons": {"of_the_highest_filled_level": "In with 3 O has 21% (and gains 0.72 e), In with 5 O has 9% (and gains 0.30 e)", "closest_of_those_metals": "In–In at 2.99 Å, against 3.59 in the perfect film"}, "film's_change": {"furthest_move": "In by 0.49 Å"}, "atoms_within_3.5_Å_xyz": "In 1.18 1.25 0.16; In -1.48 0.63 1.38; In 1.26 -1.81 -0.85; In -1.34 1.14 -1.64; O 2.50 -0.13 -0.73; O -2.60 -0.02 -0.34; O 0.55 1.31 -2.51; O -1.40 2.52 -0.01; O -0.76 -2.46 -1.46; O 0.64 -2.79 0.94; O -0.30 0.19 3.09; O -1.98 -1.72 1.91; In -2.51 -2.19 -0.15; O 2.36 1.50 1.92", "trapped_electrons'_Kohn–Sham_level_eV": {"r²SCAN": -0.45, "HSE06": -0.9, "DD-PBE0": -1.52, "HISS": -1.33, "HSE06, relaxed": -0.97}, "formation_energy_eV": {"r²SCAN": 3.74, "HSE06": 3.46, "DD-PBE0": 3.48, "HISS": 3.92, "HSE06, relaxed": 3.45}}], "level_(+2/0)_from_the_conduction_edge_eV": {"r²SCAN": 0.58, "HSE06": 0.47, "DD-PBE0": 0.17, "HISS": 0.25, "HSE06, relaxed": 0.43}, "stable_charge_at_the_conduction_edge,_before_any_hop": {"r²SCAN": "+2", "HSE06": "+2", "DD-PBE0": "+2", "HISS": "+2", "HSE06, relaxed": "+2"}, "those_methods_agree_on_it": true, "notes": ["At charge 0, r²SCAN's search found a way under 0.2 eV high on which it gives electrons to the conduction band."], "note_on_the_runs": "A run of rough relaxations has up to four, with the time of all and the steps of the longest.", "run_times": ["rough r²SCAN relaxations of a search, in our DFT code, 28 runs (149 to 150 atoms): 66 to 1,962 s each on 4 vCPUs (AMD EPYC, Intel Xeon).", "relaxations with a learned potential, and not DFT, 2 runs (149 atoms): 6 s each on one shared H100.", "r²SCAN relaxation and single point, in our DFT code, 3 runs (149 to 150 atoms): 187 to 734 s each on 8 vCPUs (AMD EPYC, Intel Xeon).", "single points in HSE06, DD-PBE0, HISS, with the search for lower states, in our DFT code, 3 runs (149 to 150 atoms): 983 to 2,339 s each on 16 vCPUs (Intel Xeon, Intel Xeon 6975P-C).", "HSE06 relaxation and single point, in our DFT code, 3 runs (149 to 150 atoms): 315 to 537 s each on 16 vCPUs (AMD EPYC, Intel Xeon 6975P-C).", "the molecule O₂ in each method, in our DFT code (2 atoms): 246 s on 8 vCPUs (AMD EPYC).", "r²SCAN force constants by finite differences, in our DFT code (150 atoms): 188 s on 8 vCPUs (AMD EPYC).", "single points in r²SCAN, HSE06, DD-PBE0, HISS, with the search for lower states, in our DFT code (150 atoms): 2,022 s on 32 vCPUs (AMD EPYC).", "single points in HSE06, with the search for lower states, in our DFT code (150 atoms): 663 s on 32 vCPUs (AMD EPYC)."]}